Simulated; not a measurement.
{"series": "Core levels after adsorption of MoF6 on monoclinic HfO₂(001)", "what_changes": "how the surface is ended", "about": "These values are gathered from the members' own records, and the series may have further members that aren't given here. A pair of members is compared in the methods that have both. The methods disagree on it if two put it in opposite orders, each by more than any stated margin, and it's otherwise too close to tell if one is within that margin. Signs are counted likewise. A percentage is null where the mean size is within the margin. Agreement between methods doesn't show that they're right.", "quantities": [{"quantity": "Mo 3d5/2 binding energy from the clean face's vacuum level, in eV", "methods_and_checks": ["Plane-wave PAW DFT in VASP 6.6.1, as the difference of total energies with and without a core hole, corrected on a surface for the hole's periodic images. Each functional takes the same structure, which r²SCAN+rVV10 in our DFT code relaxed, mostly from a learned potential's proposal. Each element's binding energies are tied to one measured line, so the functionals' agreement on their size shows little, and it's their changes between members that test them. The runs have a frozen core, and on our test molecules r²SCAN's 2p shifts of Al, Si, P and S were on average 6 to 7% larger than all-electron PySCF's, by up to 0.6 eV, and some metals' were off by as large a share or more. A small shift whose initial- and final-state parts nearly cancel can be off by a larger one. A member with unlike atoms of an element gives the sort that its note names. Unless the quantity names an element, that atom can be of another element from one member to the next, as the one that binds comes first. Outside metals each face has its own zero, its vacuum level, so a change of binding energy between faces includes that of their potentials, and spectra wouldn't show it as it stands. Members can differ in their site and coverage, and their own records have the known errors."], "members": [{"member": "bare monoclinic HfO₂(001)", "note": "3d5/2 of Mo in MoF6, bonded to 6 F, and to O of the surface; its own record has a doubt; its sort is unchecked against measurements. Its energy was slow to settle, probably as electrons drifted into a level that the hole pulls down, so every functional's value may include some or all of that transfer. Its values, but for PBEsol's, are from a second start, which stops sooner, with less transfer of electrons, and where a transfer is real the first may be the better.", "HSE06": 241.36, "PBEsol": 239.55}, {"member": "fluorinated monoclinic HfO₂(001), with 7.6 bridging F per nm²", "note": "3d5/2 of Mo in MoF6, bonded to 6 F, and to O of the surface; its own record has a doubt; its sort is unchecked against measurements. Its energy was slow to settle, probably as electrons drifted into a level that the hole pulls down, so every functional's value may include some or all of that transfer. Its values, but for PBEsol's, are from a second start, which stops sooner, with less transfer of electrons, and where a transfer is real the first may be the better.", "HSE06": 242.34, "PBEsol": 240.43}, {"member": "hydroxylated monoclinic HfO₂(001), with 7.6 bridging OH per nm²", "note": "3d5/2 of Mo in MoF6, bonded to 6 F, and to O of the surface; its own record has a doubt; its sort is unchecked against measurements. Its energy was slow to settle, probably as electrons drifted into a level that the hole pulls down, so every functional's value may include some or all of that transfer. Its values, but for PBEsol's, are from a second start, which stops sooner, with less transfer of electrons, and where a transfer is real the first may be the better.", "HSE06": 241.0, "PBEsol": 239.15}]}, {"quantity": "shift from free MoF6's Mo bonded to 6 F, in eV", "methods_and_checks": ["Plane-wave PAW DFT in VASP 6.6.1, as the difference of total energies with and without a core hole, corrected on a surface for the hole's periodic images. Each functional takes the same structure, which r²SCAN+rVV10 in our DFT code relaxed, mostly from a learned potential's proposal. Each element's binding energies are tied to one measured line, so the functionals' agreement on their size shows little, and it's their changes between members that test them. The runs have a frozen core, and on our test molecules r²SCAN's 2p shifts of Al, Si, P and S were on average 6 to 7% larger than all-electron PySCF's, by up to 0.6 eV, and some metals' were off by as large a share or more. A small shift whose initial- and final-state parts nearly cancel can be off by a larger one. A member with unlike atoms of an element gives the sort that its note names. Unless the quantity names an element, that atom can be of another element from one member to the next, as the one that binds comes first. Outside metals each face has its own zero, its vacuum level, so a change of binding energy between faces includes that of their potentials, and spectra wouldn't show it as it stands. Members can differ in their site and coverage, and their own records have the known errors."], "members": [{"member": "bare monoclinic HfO₂(001)", "note": "3d5/2 of Mo in MoF6, bonded to 6 F, and to O of the surface; counted from free MoF6's Mo bonded to 6 F; its own record has a doubt; its sort is unchecked against measurements. Its energy was slow to settle, probably as electrons drifted into a level that the hole pulls down, so every functional's value may include some or all of that transfer. Its values, but for PBEsol's, are from a second start, which stops sooner, with less transfer of electrons, and where a transfer is real the first may be the better.", "HSE06": -3.47, "PBEsol": -3.36}, {"member": "fluorinated monoclinic HfO₂(001), with 7.6 bridging F per nm²", "note": "3d5/2 of Mo in MoF6, bonded to 6 F, and to O of the surface; counted from free MoF6's Mo bonded to 6 F; its own record has a doubt; its sort is unchecked against measurements. Its energy was slow to settle, probably as electrons drifted into a level that the hole pulls down, so every functional's value may include some or all of that transfer. Its values, but for PBEsol's, are from a second start, which stops sooner, with less transfer of electrons, and where a transfer is real the first may be the better.", "HSE06": -2.49, "PBEsol": -2.48}, {"member": "hydroxylated monoclinic HfO₂(001), with 7.6 bridging OH per nm²", "note": "3d5/2 of Mo in MoF6, bonded to 6 F, and to O of the surface; counted from free MoF6's Mo bonded to 6 F; its own record has a doubt; its sort is unchecked against measurements. Its energy was slow to settle, probably as electrons drifted into a level that the hole pulls down, so every functional's value may include some or all of that transfer. Its values, but for PBEsol's, are from a second start, which stops sooner, with less transfer of electrons, and where a transfer is real the first may be the better.", "HSE06": -3.83, "PBEsol": -3.76}]}, {"quantity": "F 1s binding energy from the clean face's vacuum level, in eV", "methods_and_checks": ["Plane-wave PAW DFT in VASP 6.6.1, as the difference of total energies with and without a core hole, corrected on a surface for the hole's periodic images. Each functional takes the same structure, which r²SCAN+rVV10 in our DFT code relaxed, mostly from a learned potential's proposal. Each element's binding energies are tied to one measured line, so the functionals' agreement on their size shows little, and it's their changes between members that test them. The runs have a frozen core, and on our test molecules r²SCAN's 2p shifts of Al, Si, P and S were on average 6 to 7% larger than all-electron PySCF's, by up to 0.6 eV, and some metals' were off by as large a share or more. A small shift whose initial- and final-state parts nearly cancel can be off by a larger one. A member with unlike atoms of an element gives the sort that its note names. Unless the quantity names an element, that atom can be of another element from one member to the next, as the one that binds comes first. Outside metals each face has its own zero, its vacuum level, so a change of binding energy between faces includes that of their potentials, and spectra wouldn't show it as it stands. Members can differ in their site and coverage, and their own records have the known errors."], "members": [{"member": "bare monoclinic HfO₂(001)", "note": "1s of F in MoF6, bonded to Mo, and to 2 Hf of the surface; its own record has a doubt; its sort is unchecked against measurements", "r²SCAN": 691.03, "HSE06": 691.01, "PBEsol": 690.97}, {"member": "fluorinated monoclinic HfO₂(001), with 7.6 bridging F per nm²", "note": "1s of F in MoF6, bonded to Mo, and to Hf of the surface; its own record has a doubt; its sort is unchecked against measurements", "r²SCAN": 691.06, "HSE06": 691.12, "PBEsol": 691.0}, {"member": "aminated monoclinic HfO₂(001), with 3.8 bridging NH₂ and 3.8 bridging OH per nm²", "note": "1s of F in MoF6, bonded to Mo, and to Hf of the surface; its sort is unchecked against measurements", "r²SCAN": 689.3, "HSE06": 689.31, "PBEsol": 689.26}, {"member": "hydroxylated monoclinic HfO₂(001), with 7.6 bridging OH per nm²", "note": "1s of F in MoF6, bonded to Mo, and to Hf of the surface; its sort is unchecked against measurements", "r²SCAN": 690.04, "HSE06": 690.07, "PBEsol": 689.99}], "agreement": {"margin": 0.1, "all methods": {"on_each_member's_sign": {"agree": 4, "disagree": 0}, "on_each_pair's_order": {"agree": 5, "disagree": 0, "too_close_to_tell": 1}}, "HSE06 against r²SCAN": {"on_each_member's_sign": {"agree": 4, "disagree": 0}, "on_each_pair's_order": {"agree": 5, "disagree": 0, "too_close_to_tell": 1}, "mean_difference": 0.02, "mean_absolute_difference_as_percent_of_the_mean_size": 0.0, "mean_absolute_difference_in_changes_between_members_as_percent_of_their_mean_size": 4.1}, "PBEsol against r²SCAN": {"on_each_member's_sign": {"agree": 4, "disagree": 0}, "on_each_pair's_order": {"agree": 5, "disagree": 0, "too_close_to_tell": 1}, "mean_difference": -0.0525, "mean_absolute_difference_as_percent_of_the_mean_size": 0.0, "mean_absolute_difference_in_changes_between_members_as_percent_of_their_mean_size": 1.1}}}, {"quantity": "shift from free MoF6's F bonded to Mo, in eV", "methods_and_checks": ["Plane-wave PAW DFT in VASP 6.6.1, as the difference of total energies with and without a core hole, corrected on a surface for the hole's periodic images. Each functional takes the same structure, which r²SCAN+rVV10 in our DFT code relaxed, mostly from a learned potential's proposal. Each element's binding energies are tied to one measured line, so the functionals' agreement on their size shows little, and it's their changes between members that test them. The runs have a frozen core, and on our test molecules r²SCAN's 2p shifts of Al, Si, P and S were on average 6 to 7% larger than all-electron PySCF's, by up to 0.6 eV, and some metals' were off by as large a share or more. A small shift whose initial- and final-state parts nearly cancel can be off by a larger one. A member with unlike atoms of an element gives the sort that its note names. Unless the quantity names an element, that atom can be of another element from one member to the next, as the one that binds comes first. Outside metals each face has its own zero, its vacuum level, so a change of binding energy between faces includes that of their potentials, and spectra wouldn't show it as it stands. Members can differ in their site and coverage, and their own records have the known errors."], "members": [{"member": "bare monoclinic HfO₂(001)", "note": "1s of F in MoF6, bonded to Mo, and to 2 Hf of the surface; counted from free MoF6's F bonded to Mo; its own record has a doubt; its sort is unchecked against measurements", "r²SCAN": -2.11, "HSE06": -2.2, "PBEsol": -2.12}, {"member": "fluorinated monoclinic HfO₂(001), with 7.6 bridging F per nm²", "note": "1s of F in MoF6, bonded to Mo, and to Hf of the surface; counted from free MoF6's F bonded to Mo; its own record has a doubt; its sort is unchecked against measurements", "r²SCAN": -2.08, "HSE06": -2.09, "PBEsol": -2.1}, {"member": "aminated monoclinic HfO₂(001), with 3.8 bridging NH₂ and 3.8 bridging OH per nm²", "note": "1s of F in MoF6, bonded to Mo, and to Hf of the surface; counted from free MoF6's F bonded to Mo; its sort is unchecked against measurements", "r²SCAN": -3.84, "HSE06": -3.9, "PBEsol": -3.84}, {"member": "hydroxylated monoclinic HfO₂(001), with 7.6 bridging OH per nm²", "note": "1s of F in MoF6, bonded to Mo, and to Hf of the surface; counted from free MoF6's F bonded to Mo; its sort is unchecked against measurements", "r²SCAN": -3.11, "HSE06": -3.14, "PBEsol": -3.11}], "agreement": {"margin": 0.1, "all methods": {"on_each_member's_sign": {"agree": 4, "disagree": 0}, "on_each_pair's_order": {"agree": 5, "disagree": 0, "too_close_to_tell": 1}}, "HSE06 against r²SCAN": {"on_each_member's_sign": {"agree": 4, "disagree": 0}, "on_each_pair's_order": {"agree": 5, "disagree": 0, "too_close_to_tell": 1}, "mean_difference": -0.0475, "mean_absolute_difference_as_percent_of_the_mean_size": 1.7, "mean_absolute_difference_in_changes_between_members_as_percent_of_their_mean_size": 4.3}, "PBEsol against r²SCAN": {"on_each_member's_sign": {"agree": 4, "disagree": 0}, "on_each_pair's_order": {"agree": 5, "disagree": 0, "too_close_to_tell": 1}, "mean_difference": -0.0075, "mean_absolute_difference_as_percent_of_the_mean_size": 0.3, "mean_absolute_difference_in_changes_between_members_as_percent_of_their_mean_size": 1.1}}}, {"quantity": "shift from the substrate's own line, of a surface atom that the species has changed, in eV", "methods_and_checks": ["Plane-wave PAW DFT in VASP 6.6.1, as the difference of total energies with and without a core hole, corrected on a surface for the hole's periodic images. Each functional takes the same structure, which r²SCAN+rVV10 in our DFT code relaxed, mostly from a learned potential's proposal. Each element's binding energies are tied to one measured line, so the functionals' agreement on their size shows little, and it's their changes between members that test them. The runs have a frozen core, and on our test molecules r²SCAN's 2p shifts of Al, Si, P and S were on average 6 to 7% larger than all-electron PySCF's, by up to 0.6 eV, and some metals' were off by as large a share or more. A small shift whose initial- and final-state parts nearly cancel can be off by a larger one. A member with unlike atoms of an element gives the sort that its note names. Unless the quantity names an element, that atom can be of another element from one member to the next, as the one that binds comes first. Outside metals each face has its own zero, its vacuum level, so a change of binding energy between faces includes that of their potentials, and spectra wouldn't show it as it stands. Members can differ in their site and coverage, and their own records have the known errors."], "members": [{"member": "bare monoclinic HfO₂(001)", "note": "4f7/2 of surface Hf bonded to 5 O, and to 2 F of the species; its own record has a doubt; its sort is unchecked against measurements", "r²SCAN": 0.52, "HSE06": 0.57, "PBEsol": 0.49}, {"member": "fluorinated monoclinic HfO₂(001), with 7.6 bridging F per nm²", "note": "4f7/2 of surface Hf bonded to 4 O and 2 F, and to F of the species; the mean of 1 at 0.28 and 1 at 0.92 in r²SCAN; its own record has a doubt; its sort is unchecked against measurements", "r²SCAN": 0.6, "HSE06": 0.65, "PBEsol": 0.57}, {"member": "aminated monoclinic HfO₂(001), with 3.8 bridging NH₂ and 3.8 bridging OH per nm²", "note": "4f7/2 of surface Hf bonded to 5 O and N, and to F of the species; its sort is unchecked against measurements", "r²SCAN": -0.13, "HSE06": -0.12, "PBEsol": -0.12}, {"member": "hydroxylated monoclinic HfO₂(001), with 7.6 bridging OH per nm²", "note": "4f7/2 of surface Hf bonded to 6 O, and to F of the species; its sort is unchecked against measurements", "r²SCAN": 0.46, "HSE06": 0.51, "PBEsol": 0.42}], "agreement": {"margin": 0.1, "all methods": {"on_each_member's_sign": {"agree": 4, "disagree": 0}, "on_each_pair's_order": {"agree": 4, "disagree": 0, "too_close_to_tell": 2}}, "HSE06 against r²SCAN": {"on_each_member's_sign": {"agree": 4, "disagree": 0}, "on_each_pair's_order": {"agree": 4, "disagree": 0, "too_close_to_tell": 2}, "mean_difference": 0.04, "mean_absolute_difference_as_percent_of_the_mean_size": 9.4, "mean_absolute_difference_in_changes_between_members_as_percent_of_their_mean_size": 5.3}, "PBEsol against r²SCAN": {"on_each_member's_sign": {"agree": 4, "disagree": 0}, "on_each_pair's_order": {"agree": 4, "disagree": 0, "too_close_to_tell": 2}, "mean_difference": -0.0225, "mean_absolute_difference_as_percent_of_the_mean_size": 6.4, "mean_absolute_difference_in_changes_between_members_as_percent_of_their_mean_size": 6.7}}}]}